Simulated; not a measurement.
{"formula": "HfTi5N6", "space_group": "C2/m", "property": "orbital make-up of the electronic states", "method": {"name": "r²SCAN, with Löwdin's projections of the states", "program": "our DFT code", "known_error": "In our tests on 61 crystals, our DFT code and VASP agreed within 0.05 eV on a centre and 1 point on a share nine times in ten, but another choice of orbitals often changes a share by 10 to 60% of itself, and typically moves a centre by 0.1 eV, or by 0.3 for an early metal's d and 0.7 for a metal's p."}, "notes": ["Our DFT code projects the states on free atoms' orbitals, made orthogonal by Löwdin's method, and our own script averages over energy, so counts and shares are approximate.", "A shell's centre is the mean energy of the middle 80% of its filled states, over all its element's atoms, and its marks are the means around their 10% and 90% points. Its count includes its share of the bonds, so a formally empty shell has one too.", "What a shell has below the lowest energy that is counted, as in the 2s bands of N, O and F, is left out, so its count can be short.", "Energies are from the Fermi level, and states are counted down to −12 eV. A shell may have gaps between its marks, so its centre is a mean and needn't be a level. Weight in a distant band can pull a mark far out, and the centre too.", "Densities of states are of both spins, and are converged to about 5%, except beside narrow peaks and in dips. Those at the Fermi level are averaged over about 0.1 eV, so beside a steep edge they take in its tail.", "The rest of the states lies in shells that aren't named, such as most elements' outer s, or in no orbital, as between the atoms. Most metals' empty p shells aren't projected on, so their neighbours' counts and shares take in part of that weight.", "These states are calculated without spin–orbit coupling, which would split Hf 5d."], "values": {"filled_shells": {"Hf 5d": {"electrons_per_atom": 2.3, "centre_eV": -5.19, "lower_mark_eV": -7.4, "upper_mark_eV": -1.0}, "Ti 3d": {"electrons_per_atom": 2.5, "centre_eV": -3.93, "lower_mark_eV": -6.8, "upper_mark_eV": -0.4}, "N 2p": {"electrons_per_atom": 4.2, "centre_eV": -5.55, "lower_mark_eV": -7.2, "upper_mark_eV": -3.7}}, "states_at_the_fermi_level_per_eV_per_atom": 0.41, "mean_states_per_eV_per_atom_in_ranges_from_the_fermi_level": {"−1.5 to 0 eV": 0.27, "−0.3 to 0 eV": 0.37, "0 to 0.3 eV": 0.46, "0 to 1.5 eV": 0.66}, "shares_at_the_fermi_level_percent": {"Ti 3d": 80, "N 2p": 13, "Hf 5d": 5, "the rest": 2}, "states_at_the_fermi_level_per_eV_per_atom_of_its_element": {"Hf 5d": 0.26, "Ti 3d": 0.78, "N 2p": 0.11}}, "structure": {"cell": {"a": 5.255, "b": 9.113, "c": 5.251, "beta": 109.39}, "sites": [["Hf", "2a", 0, 0, 0], ["Ti", "2d", 0, 0.5, 0.5], ["Ti", "4g", 0, 0.332, 0], ["Ti", "4h", 0, 0.1707, 0.5], ["N", "4i", 0.2544, 0, 0.7467], ["N", "8j", 0.2462, 0.3312, 0.7457]], "relaxed_in": "r²SCAN", "starting_structure": "a calculated one from the Alexandria database"}, "ground_state": {"method": "r²SCAN", "program": "our DFT code", "energy_above_hull_meV_per_atom": 21, "magnetic_order": "none"}, "notes_on_the_results": {"notes": ["Within 1.5 eV of the Fermi level the density of states, per eV and atom and averaged over about 0.1 eV, is highest (1.14) at the upper end of that range. Within 1.5 eV of the Fermi level it is lowest (0.14) at the lower end of that range."]}, "run_times": {"this_property": ["Our DFT code, r²SCAN single point with density of states (12 atoms, 448 k-points, 2,925-point k-mesh for the density of states): 36 s on 16 vCPUs (AMD EPYC)."]}}